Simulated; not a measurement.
{"formula": "Sb2Te3", "space_group": "R-3m", "property": "one free layer's structure and bands, and the energy to peel it off the crystal", "method": {"name": "r²SCAN+rVV10, with HSE06 for the gap that is marked so", "program": "dft", "known_error": "In our tests its exfoliation energies lay within the wide scatter of measurements for three crystals and 35% under the one measurement for a fourth, the gaps of 11 monolayers were on average a fifth narrower than tunnelling spectra give on a substrate (which itself narrows them), and the ionisation energies of three dichalcogenides were within 0.15 eV of the usual values on a substrate, so that with the narrow gaps their affinities came out 0.4 to 0.6 eV too large, while wide-gap BN's ionisation energy was 1.5 eV too small. Those tests were all without HSE06."}, "notes": ["Here k is in the reciprocal vectors of the layer's cell.", "The layer's other figures leave out spin–orbit coupling.", "The shortest contact between the crystal's layers is Te–Te.", "The layer was relaxed with about 14 Å of vacuum between its images, keeping its symmetry, and wasn't tested for distortions or unstable vibrations. Its cell is converged to about 0.3% by its stress, with any steps made between relaxations in fixed cells.", "The space group and the ground state are the bulk crystal's, as are the sizes of the errors in the later notes, though their warnings about the method hold for the layer too.", "The remaining notes are on the crystal's structure and ground state.", "The ground state's two gaps alone don't show whether spin–orbit coupling has inverted the bands.", "Without spin–orbit coupling, a narrow gap in r²SCAN+rVV10 of a compound of Sb, Te, Hg or Tl can be too wide as well as too narrow.", "With spin–orbit coupling a gap in r²SCAN+rVV10 is usually too narrow, unless the bands are inverted, so it needn't be nearer the real one than the gap without."], "caution": "Some of these results are doubtful; see the notes after them.", "values": {"exfoliation_energy_meV_per_Å2": 20.1, "exfoliation_energy_meV_per_atom": 64, "layer_band_gap_eV": 0.93, "layer_gap_is_direct": null, "layer_least_direct_gap_eV": 0.96, "layer_least_direct_gap_at": "a point 0.1 of the way from Γ to M", "layer_band_gap_hse06_eV": 1.1, "layer_band_gap_with_spin_orbit_eV": 0.55, "layer_ionisation_energy_eV": 5.1, "layer_electron_affinity_eV": 4.17, "layer_magnetic_order": "none", "layer_thickness_between_outermost_nuclei_Å": 7.38, "layer_strain_when_freed_percent": -0.6, "layer_spacing_in_the_crystal_Å": 10.33, "shortest_contact_between_layers_Å": 3.88}, "structure": {"free_layer": {"layer_group_in_its_standard_setting": "p-3m1", "cell": {"a": 4.26, "b": 4.26, "gamma": 120.0}, "columns": ["element", "x", "y", "height_Å"], "atoms": [["Sb", 0.6667, 0.3333, -1.992], ["Sb", 0.3333, 0.6667, 1.992], ["Te", 0.3333, 0.6667, -3.692], ["Te", 0.0, 0.0, 0.0], ["Te", 0.6667, 0.3333, 3.692]], "relaxed_in": "r²SCAN+rVV10"}, "bulk_crystal": {"cell": {"a": 4.284, "c": 31}, "sites": [["Sb", "6c", 0, 0, 0.3971], ["Te", "3a", 0, 0, 0], ["Te", "6c", 0, 0, 0.2148]], "relaxed_in": "r²SCAN+rVV10", "starting_structure": "a measured one from the Crystallography Open Database"}}, "ground_state": {"method": "r²SCAN+rVV10", "program": "dft", "energy_above_hull_meV_per_atom": 0, "magnetic_order": "none"}, "notes_on_the_results": {"notes": ["The layer's gap comes out indirect, with its valence top at a point near k = (0.18, 0.05) and its conduction bottom at Γ, but by under 0.1 eV, too little for the method to settle.", "In HSE06, by the DFT code, at the same positions and without spin–orbit coupling, the layer's gap is 1.10 eV, direct or nearly so. The crystal's gap in HSE06 is 0.43 eV.", "In the DFT code's r²SCAN+rVV10, the layer's gap is 0.55 eV with spin–orbit coupling and 0.93 eV without.", "The remaining notes are on the crystal's structure and ground state.", "Learned potentials relaxed some other structures of this formula and put them higher, and DFT didn't calculate them, so one may still be lower."]}, "run_times": {"this_property": ["r²SCAN+rVV10 single point, 8 runs (5 atoms): from 7 s to 16 s (both of those: 256 k-points) on 4 vCPUs, summing to 82 s.", "r²SCAN+rVV10 relaxation in a fixed cell, 3 runs (5 atoms, 64 k-points, cell with vacuum): from 22 s (3 steps) to 79 s (5 steps) on 4 vCPUs, summing to 2.5 min.", "r²SCAN+rVV10 single point with band energies, 6 runs (5 atoms, 36 k-points, cell with vacuum): from 8 s to 20 s (both of those: bands at 33 k-points) on 4 vCPUs, summing to 78 s.", "HSE06 single point with band energies, 3 runs (5 atoms): from 1.9 min (98 k-points, bands at 3 k-points, cell with vacuum) to 2.8 min (100 k-points, bands at 7 k-points) on 16 vCPUs (Intel Xeon), summing to 7.0 min.", "r²SCAN+rVV10+SOC single point with band energies, 2 runs (5 atoms, 25 k-points, cell with vacuum): 28 s (bands at 12 k-points) and 48 s (with a search for the band edges) on 16 vCPUs (Intel Xeon).", "Together these used 2.5 vCPU-hours."]}}